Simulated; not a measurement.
{"formula": "Li4SeO5", "space_group": "C2/c", "property": "Seebeck coefficient against doping and temperature", "of": {"carriers": "holes"}, "method": {"name": "Boltzmann equation at a constant relaxation time, on HSE06's bands with spin–orbit coupling, as our own script fitted them to its levels and r²SCAN's", "program": "The DFT code and BoltzTraP2 26.3.1", "known_error": "In our only tests with gaps over 1 eV in r²SCAN, on three oxides and TiCoSb, whose gaps reach 2.2 eV, it fell short of all 14 measured coefficients, typically by a third."}, "notes": ["BoltzTraP2 interpolated the bands from 247 k-points that symmetry leaves distinct, and misses further points near the edges by about 3 meV.", "Each mass is that of one parabolic band with as many holes and the same conductivity or Seebeck coefficient.", "The values without an axis are for grains of all orientations side by side. In so low a symmetry the axes are the conductivity's principal ones, which are found anew at each doping and temperature.", "While one sign of carrier conducts, the coefficient depends on how the relaxation time changes with energy, and not on its length. The second set of values has scattering in proportion to the density of states, which in doped crystals missed measurements by more, nearly always falling short, and sometimes had the wrong sign.", "Doping only moves the Fermi level in the static crystal's bands, which is crude at 10²¹ per cm³. Phonon drag and polarons are left out, and whether the crystal can be so doped or so heated isn't calculated.", "The remaining notes are on the crystal's structure and ground state.", "The gap in r²SCAN is typically 20 to 30% too narrow, by our tests."], "caution": "Some of these results are doubtful; see the notes after them.", "values": {"net_doping_per_cm3": [1e+18, 1e+19, 1e+20, 1e+21], "seebeck_coefficient_microvolt_per_K": {"300 K": [681, 483, 289, 123], "600 K": [780, 582, 385, 197], "900 K": [825, 626, 428, 233]}, "seebeck_coefficient_with_scattering_by_density_of_states_microvolt_per_K": {"300 K": [613, 415, 222, 56], "600 K": [710, 512, 315, 131], "900 K": [769, 571, 373, 182]}, "seebeck_coefficient_by_axis_microvolt_per_K": {"best conducting": {"300 K": [680, 482, 288, 123], "600 K": [782, 584, 387, 200], "900 K": [828, 629, 431, 236]}, "second": {"300 K": [682, 484, 289, 124], "600 K": [779, 581, 384, 195], "900 K": [822, 624, 426, 231]}, "third": {"300 K": [685, 487, 292, 119], "600 K": [774, 575, 377, 185], "900 K": [814, 616, 418, 222]}}, "conductivity_over_relaxation_time_1e18_per_ohm_m_s": {"300 K": [0.011, 0.11, 1.1, 9.1], "600 K": [0.0078, 0.078, 0.77, 7.0], "900 K": [0.0059, 0.059, 0.58, 5.4]}, "conductivity_over_relaxation_time_by_axis_1e18_per_ohm_m_s": {"best conducting": {"300 K": [0.022, 0.22, 2.1, 18], "600 K": [0.015, 0.15, 1.5, 14], "900 K": [0.012, 0.12, 1.2, 11]}, "second": {"300 K": [0.0066, 0.066, 0.65, 5.5], "600 K": [0.0047, 0.047, 0.46, 4.2], "900 K": [0.0035, 0.035, 0.35, 3.2]}, "third": {"300 K": [0.0048, 0.048, 0.48, 4.0], "600 K": [0.0034, 0.034, 0.34, 2.9], "900 K": [0.0025, 0.025, 0.24, 2.2]}}, "fermi_level_below_the_valence_band_top_eV": {"300 K": [-0.14, -0.08, -0.02, 0.06], "600 K": [-0.35, -0.23, -0.11, 0.02], "900 K": [-0.58, -0.41, -0.23, -0.04]}, "conductivity_mass_in_electron_masses": {"300 K": [2.5, 2.5, 2.6, 3.1], "600 K": [3.6, 3.6, 3.7, 4.1], "900 K": [4.8, 4.8, 4.8, 5.2]}, "seebeck_mass_in_electron_masses": {"300 K": [4.3, 4.3, 4.3, 4.6], "600 K": [4.6, 4.6, 4.6, 4.7], "900 K": [4.3, 4.3, 4.3, 4.2]}, "highest_power_factor_over_relaxation_time_1e10_W_per_m_K2_s": {"300 K": 14, "600 K": 27, "900 K": 30}, "doping_at_that_power_factor_per_cm3": {"300 K": 7e+20, "600 K": 1e+21, "900 K": 1e+21}, "seebeck_coefficient_at_that_power_factor_microvolt_per_K": {"300 K": 145, "600 K": 197, "900 K": 233}, "gap_of_these_bands_eV": 4.81}, "structure": {"cell": {"a": 8.692, "b": 5.725, "c": 7.797, "beta": 98.22}, "sites": [["Li", "8f", 0.1063, 0.1717, 0.4432], ["Li", "8f", 0.1984, 0.3354, 0.1464], ["Se", "4e", 0, 0.6714, 0.25], ["O", "4e", 0, 0.3711, 0.25], ["O", "8f", 0.0889, 0.1785, 0.9265], ["O", "8f", 0.178, 0.3288, 0.6596]], "relaxed_in": "r²SCAN", "starting_structure": "a calculated one from the Materials Project"}, "ground_state": {"method": "r²SCAN", "program": "dft", "energy_above_hull_meV_per_atom": 0, "magnetic_order": "none"}, "notes_on_the_results": {"notes": ["The bands are r²SCAN's, corrected by a fit to HSE06's own levels at 41 k-points. Near the edges the fit misses a point that is left out of it by about 2 meV, on average.", "The bands have a gap of 4.81 eV, against a gap of 3.48 eV in r²SCAN with spin–orbit coupling.", "Within 0.3 eV of their top, the valence bands have maxima at a point near k = (0.38, 0, 0.1) (2 valleys) and at a point near k = (0.36, 0, 0.42) (2 valleys, 0.14 eV lower). Here k is in the reciprocal axes of the conventional cell. Valleys with a barrier of under 15 meV between them count as one.", "The highest power factor is sought among the dopings of 10¹⁷ to 10²¹ per cm³ that give the coefficient the carriers' own sign, and leave the Fermi level within 0.5 eV of the gap. At 600 and 900 K it is still rising at one of those limits.", "The remaining notes are on the crystal's structure and ground state.", "Learned potentials relaxed some other structures of this formula and put them higher, and DFT didn't calculate them, so one may still be lower."]}, "run_times": {"this_property": ["r²SCAN+SOC single point with band energies, 7 runs (20 atoms, 48 k-points): from 11 s (bands at 11 k-points) to 29 s (bands at 86 k-points) on 16 vCPUs (AMD EPYC), summing to 2.1 min.", "Gaussian-process model of a hybrid's correction to the bands, 3 runs: 2 s each on 4 vCPUs (AMD EPYC), summing to 6 s.", "HSE06+SOC single point with band energies, 2 runs (20 atoms, 24 k-points, light settings): 78 s (bands at 18 k-points) and 81 s (bands at 12 k-points) on 16 vCPUs (AMD EPYC).", "BoltzTraP2, band interpolation and Boltzmann transport (20 atoms, 11 bands, 247 irreducible k-points): 4 s on 4 vCPUs (AMD EPYC).", "BoltzTraP2, band interpolation and search for valleys (20 atoms, 11 bands, 247 irreducible k-points): 2 s on 4 vCPUs (AMD EPYC).", "Together these used 77 vCPU-minutes."]}}